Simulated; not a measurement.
{"formula": "FeH2Cl2", "space_group": "Cccm", "property": "magnetic ordering temperature, exchange couplings and magnons", "method": {"name": "r²SCAN+U+rVV10 (U = 2.5 eV on Fe) fit to collinear orders' energies, with a classical Monte Carlo", "program": "The DFT code and UppASD 6.0.2", "known_error": "On oxides and fluorides with a U it was mostly too low, and came within a quarter of the measured ordering temperature for 7 of 9 in our first test but only 1 of 11 in a second, where it gave 0.1 to 2 times the measured one, and it was far too high for a ferromagnetic iodide."}, "notes": ["The couplings are from the energies of collinear orders, with the relaxed crystal held. 13 runs were made, in cells of up to 20 atoms. The k-meshes have 24 to 50 points.", "The magnons are from linear spin-wave theory without anisotropy.", "The Curie–Weiss temperature is much rougher than an ordering temperature, and can have the wrong sign where couplings compete.", "A coupling's neighbours are the number of such pairs that an atom of its first site has, on average.", "With the same couplings, quantum spins S would have mean-field and Curie–Weiss temperatures (S + 1)/S times as large as these classical ones.", "With a U the couplings and magnons may still be too strong. Classical spins order too low, which can hide that in the temperature.", "The remaining notes are on the crystal's structure and ground state.", "In our tests on five chlorides and bromides, the gap in r²SCAN with a U was up to 1.5 eV too narrow.", "r²SCAN+U+rVV10 can choose the wrong magnetic order, or give one to a crystal that really has none."], "caution": "Some of these results are doubtful; see the notes after them.", "structure": {"cell": {"a": 5.355, "b": 5.513, "c": 12.793}, "sites": [["Fe", "4a", 0, 0, 0.25], ["H", "8l", 0.199, 0.296, 0], ["Cl", "8k", 0.25, 0.25, 0.3518]], "relaxed_in": "r²SCAN+U+rVV10 (U = 2.5 eV on Fe)", "starting_structure": "a calculated one from the Alexandria database"}, "values": {"neel_temperature_K": 43, "mean_field_temperature_K": 98, "curie_weiss_temperature_K": -103, "model_keeps_the_order": true, "magnon_bandwidth_meV": 13, "fastest_magnon_speed_km_per_s": 5.4, "slowest_magnon_speed_km_per_s": 0.7, "mean_spins_with_what_they_induce_μB": {"Fe": 4.0}, "chief_couplings": [{"pair": "Fe–Fe", "distance_Å": 3.84, "neighbours": 4, "spins": "opposed", "J_meV": -6.44}, {"pair": "Fe–Fe", "distance_Å": 5.35, "neighbours": 2, "spins": "parallel", "J_meV": -0.27}, {"pair": "Fe–Fe", "distance_Å": 6.4, "neighbours": 2, "spins": "opposed", "J_meV": -0.08}, {"pair": "Fe–Fe", "distance_Å": 7.46, "neighbours": 4, "spins": "parallel", "J_meV": -0.02}, {"pair": "Fe–Fe", "distance_Å": 7.46, "neighbours": 4, "spins": "parallel", "J_meV": 0.0}]}, "ground_state": {"method": "r²SCAN+U+rVV10", "program": "dft", "energy_above_hull_meV_per_atom": 59, "magnetic_order": "antiferromagnetic"}, "notes_on_the_results": {"notes": ["They are fitted to E = −Σ J e·e over pairs of unit vectors, so a positive J favours parallel spins. There are 5 couplings, out to 7.5 Å, which take in those of longer bonds. The fit has no separate term for one bond within that reach, at 5.51 Å, so its coupling is either missing or taken in by others. The model lacks a coupling between spins two steps apart along a row of neighbours, at 7.7 Å, which no order in a merely doubled cell can show. The fit misses the energies by 0.01 meV per spin, where those energies span 26 meV per spin.", "All of one atom's couplings add up to: Fe +25.3 meV. In such a sum each counts as positive where it favours this order. In the model, parallel spins lie 26 meV per spin above this order, with the structure held.", "In the model this order is stable against every small turn, so no spiral, canting or other order lies lower. But the coupling that the model lacks, two steps along a row, can turn such an order into a spiral, and usually lowers the ordering temperature. So a spiral isn't ruled out for the crystal.", "In one direction its order has next to no stiffness, since its layers or chains are hardly coupled or since couplings cancel, and a lone layer or chain of such spins never quite orders. So the Monte Carlo's figure is only an estimate: the temperature at which the order spreads across the finite sample that was simulated, or across one of its layers. Whether and where the real crystal orders would depend on its anisotropy and on quantum fluctuations, which are left out.", "The remaining notes are on the crystal's structure and ground state.", "The crystal's relaxation began in space group C2/c with 10 atoms in the primitive cell, and ended within 0.03 Å of the higher symmetry of space group Cccm."]}, "run_times": {"this_property": ["r²SCAN+U+rVV10 single point, 11 runs (20 atoms, spin-polarised): from 7 s (25 k-points) to 19 s (24 k-points) on 16 vCPUs (Intel Xeon), summing to 2.1 min.", "r²SCAN+U+rVV10 single point, 2 runs (10 atoms, 50 k-points, spin-polarised): 10 to 14 s each on 4 vCPUs (Intel Xeon).", "UppASD, classical Heisenberg Monte Carlo temperature scan with the model's ground state and spin waves (4 spins and 32 couplings per cell, supercells of some thousands of spins): 42 s on 16 vCPUs (AMD EPYC).", "Together these used 47 vCPU-minutes."]}}